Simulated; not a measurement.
{"formula": "Sc4IrGa12", "space_group": "Im-3m", "property": "plasma frequency and Fermi velocity", "method": {"name": "r²SCAN", "program": "The DFT code and BoltzTraP2 26.3.1", "known_error": "In our tests on 28 metals, its plasma frequencies missed the measured ones by 13% in the median and were mostly too high, most of all in the magnets Fe and FeSn, at 1.7 and 2.6 times the measured."}, "notes": ["BoltzTraP2 interpolated the bands from 195 irreducible k-points. The sums over the Fermi surface are at 300 K, without spin–orbit coupling. The plasma frequency is Drude's, unscreened. All electrons are taken to have one mean free path λ, which isn't calculated. Correlations that make electrons heavier are left out."], "structure": {"cell": {"a": 8.321}, "sites": [["Sc", "8c", 0.25, 0.25, 0.25], ["Ir", "2a", 0, 0, 0], ["Ga", "12d", 0.25, 0, 0.5], ["Ga", "12e", 0.2942, 0, 0]], "relaxed_in": "r²SCAN", "starting_structure": "a calculated one from the Alexandria database"}, "values": {"plasma_frequency_eV": 3.84, "rms_fermi_velocity_1e5_m_per_s": 6.32, "resistivity_times_mean_free_path_1e-16_ohm_m2": 22.3}, "ground_state": {"method": "r²SCAN", "program": "dft", "energy_above_hull_meV_per_atom": 14, "magnetic_order": "none"}, "notes_on_the_results": {"notes": ["On their own k-mesh, these sums have 0.24 states per eV and atom at the Fermi level."]}, "run_times": {"this_property": ["r²SCAN single point with band energies (17 atoms, 6×6×6 k-mesh, bands at 20 k-points): 19 s on 4 vCPUs (AMD EPYC).", "r²SCAN single point with band energies, 6 runs (17 atoms, 6×6×6 k-mesh): from 12 s (bands at 35 k-points) to 46 s (bands at 320 k-points) on 16 vCPUs (AMD EPYC), summing to 2.7 min.", "BoltzTraP2, band interpolation and Boltzmann transport, 4 runs (17 atoms): from 5 s (6 bands, 20 irreducible k-points) to 12 s (6 bands, 195 irreducible k-points) on 4 vCPUs (AMD EPYC), summing to 31 s.", "Together these used 46 vCPU-minutes."]}}